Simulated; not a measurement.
{"formula": "Ca3Al3SbSi2O14", "space_group": "P321", "property": "vacancy", "of": {"defect": "Al vacancy", "charge": 0}, "method": {"name": "r²SCAN supercell, relaxed in a fixed cell", "program": "dft", "known_error": "In 25 pure metals the vacancy's energy was 0.3 eV from the measured one on average and up to 1.1 eV off, and five vacancies other than O's in compounds with a gap were 0.2 to 1.1 eV too low; no alloy or metallic compound was checked, and of magnetic compounds only two oxides, whose O vacancies were 0.3 and 0.9 eV too high."}, "notes": ["It is in a supercell of 138 atoms that repeats every 12.7 Å.", "In the compound the chemical potential of Al is at most its element's, and wherever it is lower, the vacancy costs less by as much.", "Only the neutral defect was calculated, though in a crystal with a gap a charged one may cost less.", "The values leave out spin–orbit coupling.", "The remaining notes are on the crystal's structure and ground state.", "The gap in r²SCAN is typically 20 to 30% too narrow, by our tests."], "caution": "Some of these results are doubtful; see the notes after them.", "values": {"formation_energy_with_its_atom_put_in_its_element_eV": 13.3, "the_same_with_no_atom_moved_eV": 14.1, "element_as": "fcc Al (space group Fm-3m)", "change_of_net_moment_muB": 1.0}, "structure": {"cell": {"a": 8.019, "c": 4.92}, "sites": [["Ca", "3e", 0.4254, 0, 0], ["Al", "3f", 0.7441, 0, 0.5], ["Sb", "1a", 0, 0, 0], ["Si", "2d", "1/3", "2/3", 0.4586], ["O", "2d", "1/3", "2/3", 0.7836], ["O", "6g", 0.0928, 0.227, 0.7608], ["O", "6g", 0.1562, 0.6849, 0.323]], "relaxed_in": "r²SCAN", "starting_structure": "a calculated one from the Materials Cloud three-dimensional crystals database, as copied in the data set Massive Atomic Diversity"}, "ground_state": {"method": "r²SCAN", "program": "dft", "energy_above_hull_meV_per_atom": 3, "magnetic_order": "none"}, "notes_on_the_results": {"notes": ["Relaxing moves the nearest atoms: 4 O by between 0.97 Å inwards and 0.49 Å outwards. The distances that shorten by 0.4 Å or more, to under 3.6 Å, are 1 O–O from 2.78 to 1.35 Å, 1 Al–O from 2.77 to 1.92 Å, 1 Ca–O from 3.65 to 3.20 Å, 1 Ca–O from 4.08 to 3.45 Å, 1 O–Si from 4.38 to 2.81 Å, 1 Al–O from 3.78 to 3.38 Å and 5 more, which may include new bonds.", "The crystal's gap in r²SCAN is 4.89 eV, and the vacancy leaves 4.0 electrons in it, about 0.7 eV above the valence band (from 0.5 to 0.9 eV in this cell), and 1.0 empty states in it, about 1.9 eV above the valence band, and 2.0 empty states in it, about 4.1 eV above the valence band. Further filled levels lie up to about 0.2 eV above the valence band.", "Many real oxides, nitrides and halides trap a hole on one or two anions beside a cation's vacancy, and a functional without exact exchange tends to spread it. So such a vacancy's empty levels may lie much deeper in the gap, and nothing here shows that it is a shallow acceptor.", "A learned potential (PET-OMat) gave DFT its first guess. It also pushed the atoms around this vacancy to look for other minima, and the lowest that it reached in that way led DFT to the form that counts. Such a search can miss a still lower one. Six further starting structures for DFT had a new bond between two of the vacancy's anions, or one anion moved into the empty site. Those gave no clearly lower form. Also relaxed: the same site from a starting structure with bonded anions, 0.05 eV higher (its largest move is O's 0.76 Å, its shortest new contact is O–O at 1.48 Å and its highest filled level lies about 0.6 eV above the valence band); the same site from a starting structure with bonded anions, 0.12 eV higher (its largest move is O's 1.64 Å, its shortest new contact is O–O at 1.37 Å and its highest filled level lies about 0.9 eV above the valence band); the same site from a starting structure with bonded anions, 0.14 eV higher (its largest move is O's 1.22 Å, its shortest new contact is O–O at 1.34 Å and its highest filled level lies about 0.9 eV above the valence band); the same site from its first guess, 0.30 eV higher."]}, "run_times": {"this_property": ["The learned potential PET-OMat, relaxations of a supercell with a vacancy (137 atoms, 1 defect position): 3.3 min on 16 vCPUs (Intel Xeon).", "r²SCAN relaxation in a fixed cell, 17 runs (4 k-points): from 45 s (138 atoms, 6 steps) to 8.6 min (137 atoms, spin-polarised, 19 steps) on 16 vCPUs, summing to 45 min.", "r²SCAN single point, 22 runs (137 atoms, spin-polarised): from 42 s (4 k-points) to 5.2 min (16 k-points) on 16 vCPUs, summing to 32 min.", "r²SCAN single point, 2 runs (23 atoms): 10 s (24 k-points) and 21 s (96 k-points) on 4 vCPUs (AMD EPYC).", "Together these used 22 vCPU-hours.", "Its runs, timed or not, include those on the perfect crystal, but not any shared ones behind its element's energy."]}}